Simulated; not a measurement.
{"formula": "CuInS2", "space_group": "I-42d", "property": "point defect", "of": {"defect": "F on S's site"}, "method": {"name": "r²SCAN supercell at one k-point, searched from several starting structures in PBEsol, corrected for its size, and set against HSE06's band edges", "program": "VASP 6.6.1, with our DFT code for the band edges and the permittivity, and pydefect 0.10.1 for the correction", "known_error": "Twenty donors' levels were 0.15 eV from measured ones on average, but the seven deeper than 0.1 eV were 0.4 off and the worst 1.4; formation energies were 0.5 eV off for Schottky and Frenkel pairs, nearly all in halides, and a like calculation of neutral oxygen vacancies was 0.8 eV off."}, "notes": ["Charges from +1 to −3 were calculated, in a supercell of 48 atoms whose images lie 10.4 Å apart. There, at one mean-value k-point, away from Γ, VASP relaxed 16 defect structures with PBEsol, and then, with r²SCAN, the best at each charge that the defect held. A relaxation stops, often at its first step in the second functional, once it is predicted to gain under 4 meV more in the first or 8 meV in the second, and that gain is counted. One that runs out of steps may have up to 50 meV left. The size correction (after Kumagai and Oba) uses a static permittivity of 11.0 to 11.5 by axis, from our DFT code's perturbation theory with r²SCAN. That functional gives this crystal a direct gap of only 0.36 eV, so the permittivity is a rough one, from a coarse k-mesh that avoids the points of high symmetry.", "F₂ is taken as no richer than at 1000 K and 1 bar, and all else is at 0 K.", "The remaining notes are on the crystal's structure and ground state.", "r²SCAN puts Cu's and Ag's filled d levels too high, so such a compound's gap is typically 0.6 to 1.1 eV too narrow, and can close."], "caution": "Some of these results are doubtful; see the notes after them.", "structure": {"cell": {"a": 5.522, "c": 11.131}, "sites": [["Cu", "4a", 0, 0, 0], ["In", "4b", 0, 0, 0.5], ["S", "8d", 0.2217, 0.25, 0.125]], "relaxed_in": "r²SCAN", "starting_structure": "a measured one from the Crystallography Open Database"}, "values": {"host_band_gap_eV": 1.19, "stable_charges": [1, -1], "further_charges_may_be_stable": true, "transition_levels": [{"charges": "+1/-1", "above_valence_band_eV": 1.1, "below_conduction_band_eV": 0.09}], "formation_energy_with_fermi_level_at_valence_band_top_eV": {"+1": 0.27, "-1": 2.47, "-2": 4.48}, "formation_energy_with_fermi_level_in_mid_gap_eV": 0.87, "growth_for_these_energies": {"favours_the_defect": "most", "chemical_potentials_from_elements_at_0_K_eV": {"F": -3.66, "S": -1.16}, "in_equilibrium_with": ["elemental Cu", "solid InF₃ from the Materials Project", "solid InS from the Materials Project"]}}, "ground_state": {"method": "r²SCAN", "program": "our DFT code", "energy_above_hull_meV_per_atom": 0, "magnetic_order": "none"}, "notes_on_the_results": {"notes": ["Aligned by the mean electrostatic potential, HSE06's valence-band top lies 0.69 eV below r²SCAN's, and its conduction-band bottom 0.13 eV above r²SCAN's, whose gap is 0.38 eV with the supercell's settings. Unless it is said below, a deep level stays put while those edges move, so its depth changes by that edge's shift.", "The level (+1/−1) is where those two charges cross, but the charge 0 may be stable between them, since not every starting structure settled in the search for a distortion that traps its electron. The charge of −1 may not be stable at all, since the state at a charge of 0 may lie lower.", "At a charge of +1, it has 2 In at 2.16 Å, where S had 2 Cu at 2.31 Å and 2 In at 2.49 Å (of which 2 Cu are now 3.35 to 3.40 Å away), and lies 0.8 Å off the site. At a charge of −1, it has 1 In at 2.24 Å and 2 Cu at 2.28 Å, where S had 2 Cu at 2.31 Å and 2 In at 2.49 Å (of which 1 In is now 3.05 Å away), and lies 0.9 Å off the site.", "Not every starting structure settled in the search for a distortion that traps an electron at a charge of +1, so a lower state at a charge of 0 may have been missed.", "These further numbers aren't settled. By r²SCAN's own states, at +1, 0, −1, −2 and −3, (+1/0) lies 0.29 eV inside the conduction band.", "With the Fermi level at the valence-band top, the formation energy is 6.58 eV at a charge of −3. By these runs that charge is never stable, and in a larger cell the defect may not keep it.", "The level (+1/−1) lies so near the conduction-band bottom that the charge −1 may not be stable. Only the nearest neighbours are listed, so longer bonds may be left out."]}, "run_times": {"this_property": ["Our DFT code, r²SCAN single point (8 atoms, 75 k-points): 6 s on 4 vCPUs (AMD EPYC).", "Our DFT code, HSE06 single point (8 atoms, 5×5×5 k-mesh): 32 s on 16 vCPUs (AMD EPYC).", "Our DFT code, r²SCAN single point with band energies (8 atoms, 147 k-points, bands at 4 k-points): 9 s on 4 vCPUs (AMD EPYC).", "Our DFT code, r²SCAN DFPT permittivity and Born charges with their ground state (8 atoms, 75 k-points): 8.7 min on 4 vCPUs (AMD EPYC).", "Our DFT code, r²SCAN DFPT Γ-point phonons with their ground state (8 atoms, 75 k-points): 4.8 min on 16 vCPUs (AMD EPYC).", "pydefect, finite-size charge corrections, 19 runs: 2 to 3 s each on 4 vCPUs, summing to 39 s.", "Its runs, timed or not, include those on the perfect crystal, and any on an element, but not those behind its hull of competing phases."]}}